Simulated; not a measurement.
{"formula": "YSc4S6", "space_group": "Cmcm", "property": "electric field gradients and quadrupole couplings", "method": {"name": "r²SCAN", "program": "dft", "known_error": "In our tests on 74 crystals, 83 quadrupole couplings of various elements lay typically 10% from the measured ones, and within 25% four times in five, though small ones can be far off."}, "notes": ["The gradients are for atoms at rest. Vzz is the tensor's principal value of largest size. A coupling is the size of eQVzz/h, for the isotope's tabulated quadrupole moment Q (Stone, IAEA, INDC(NDS)-0833, 2021). A site's number counts its element's sites in the structure's order."], "caution": "Some of these results are doubtful; see the notes after them.", "structure": {"cell": {"a": 3.677, "b": 12.129, "c": 18.975}, "sites": [["Y", "4c", 0, 0.1524, 0.25], ["Sc", "8f", 0, 0.0937, 0.6248], ["Sc", "8f", 0, 0.3601, 0.5393], ["S", "4a", 0, 0, 0], ["S", "4c", 0, 0.8169, 0.25], ["S", "8f", 0, 0.2694, 0.0864], ["S", "8f", 0, 0.4537, 0.6624]], "relaxed_in": "r²SCAN", "starting_structure": "a calculated one from the Alexandria database"}, "values": {"sites": {"Y": {"Vzz_1e21_V_per_m2": 9.67, "asymmetry": 0.69}, "Sc1": {"Vzz_1e21_V_per_m2": 0.66, "asymmetry": 0.44, "Vzz_axis": "towards a neighbouring S", "isotope": "45Sc", "quadrupole_coupling_size_MHz": 3.52, "highest_NQR_line_MHz": 0.738}, "Sc2": {"Vzz_1e21_V_per_m2": -1.09, "asymmetry": 0.13, "Vzz_axis": "towards a neighbouring S", "isotope": "45Sc", "quadrupole_coupling_size_MHz": 5.81, "highest_NQR_line_MHz": 1.24}, "S1": {"Vzz_1e21_V_per_m2": -0.47, "asymmetry": 0.91, "isotope": "33S", "quadrupole_coupling_size_MHz": 0.782, "highest_NQR_line_MHz": 0.442}, "S2": {"Vzz_1e21_V_per_m2": -2.13, "asymmetry": 0.22, "isotope": "33S", "quadrupole_coupling_size_MHz": 3.57, "highest_NQR_line_MHz": 1.8}, "S3": {"Vzz_1e21_V_per_m2": 0.37, "asymmetry": 0.4, "isotope": "33S", "quadrupole_coupling_size_MHz": 0.62, "highest_NQR_line_MHz": 0.318}, "S4": {"Vzz_1e21_V_per_m2": -2.25, "asymmetry": 0.15, "isotope": "33S", "quadrupole_coupling_size_MHz": 3.78, "highest_NQR_line_MHz": 1.89}}}, "ground_state": {"method": "r²SCAN", "program": "dft", "energy_above_hull_meV_per_atom": 23, "magnetic_order": "none"}, "notes_on_the_results": {"notes": ["At Y, S1, S2, S3 and S4, a coarser mesh of k-points may change the gradient by up to a quarter, or by 0.04 × 10²¹ V/m² where it is small.", "Where the asymmetry is near 1, Vzz's sign and axis say little."]}, "run_times": {"this_property": ["r²SCAN single point with electric field gradients, 2 runs (22 atoms): 13 s (216 k-points) and 22 s (432 k-points) on 16 vCPUs (AMD EPYC)."]}}